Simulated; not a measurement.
{"step": "AlH2(Cp)* → AlH2* + (Cp)*", "abbreviations": {"Cp": "cyclopentadienyl, C5H5"}, "face": "Al₃Ta(110)", "about": "Part of a network of reactions for the thermal atomic layer deposition of Al3Ta on itself. The slab was cut from the crystal at rev-vdW-DF2's lattice (a = 3.846, c = 8.550 Å), and is 8.1 Å thick, with its lowest 57% of atoms held and Al outermost. In rev-vdW-DF2 it had the lowest surface energy of 23 endings of 9 low-index faces that aren't polar, each in its smallest cell, at chemical potentials midway between those of the film's equilibria with its two neighbouring solids. In rev-vdW-DF2's tests of this slab with Cl, CO and an adatom, a finer k-mesh than the energies' moved an energy of adsorption by up to 0.01 eV (0.7%), a wider cell (where the site was the same) by 0.01 eV (0.6%), and more held layers by 0.04 eV (2.3%), where the percentages are of those energies' mean size.", "method": "Plane-wave PAW DFT in our DFT code. rev-vdW-DF2 made the structures and vibrations, from starts that learned potentials proposed, and r²SCAN+rVV10, optB88-vdW and RPBE are single points on those structures. optB88-vdW is close kin to rev-vdW-DF2, so their agreement shows little, and RPBE has no dispersion, so it binds large fragments too weakly. A star marks what is adsorbed. Each fragment is alone in its cell on a clean face, where a film that grows is crowded and rough. Energies are electronic, with no zero-point energy unless they say so. The slab is Al66Ta18, with its lowest 48 atoms held, in a cell of 1.40 nm² by 25 Å, with a dipole correction. Its k-mesh is 2×2 shifted for structures and 3×3 for energies, which are extrapolated from a Gaussian smearing of 0.2 eV. Each energy had a search for lower electronic states. rev-vdW-DF2's also tested for a magnet, and the other methods have spin only where it found one. Wavenumbers are with the slab held still, so by the reduced mass the stretch of a bond to one of its atoms is too low, by up to about half where that atom is much the lighter. Reactants and products are each at their lowest found, and apart, from runs that aren't among those timed here. Free molecules and solids were relaxed in rev-vdW-DF2 too, in cells and meshes of their own, and each method has one cutoff for them and the slab. Atoms count as bonded within 1.22 times the sum of their covalent radii plus 0.1 Å, and hollows of different stacking aren't told apart.", "search": "The learned potential PET-MAD began 32 scans, and refined the lowest, which it also tried at 24 other places. Another learned potential climbed from 32 copies of the lowest tops. DFT tried 3 of the lowest paths, and a lower one may exist. Moves between sites and conformers are taken to be faster than the step. One calculator jumped between all these structures, which is the likely cause of any warning on its trajectory's energy.", "known_errors": ["Against 15 barriers of small molecules on Ru, Rh, Ir and NiAl, derived from measurements (three are those of functionals that match molecular beams, one of them RPBE), the mean absolute error was 0.41 eV (46% of the mean size) in rev-vdW-DF2, 0.50 (55%) in r²SCAN+rVV10, 0.35 (39%) in optB88-vdW and 0.16 (18%) in RPBE. On average rev-vdW-DF2 put the 7 from the gas 0.56 eV (77%) too low, the 5 splittings on the surface 0.29 eV (31%) too low and the 3 recombinations 0.28 eV (22%) too high. In rev-vdW-DF2, 29 differences between them of over 0.2 eV (0.87 on average) were 58% off, and 86% had the right sign. So rev-vdW-DF2 missed our pass mark (0.2 eV and 25%, with differences under 50% off and 85% right in sign). RPBE met it. Trends between faces are barely tested. No measured case had a halogen, a precursor or a large ligand, or was on Mo or a silicide.", "In all 26 whole reactions that were checked against tabulated enthalpies (of metal halides, carbonyls and RuO₄), all four methods put the way from the gaseous precursor to the film too far uphill, by a mean 1.6 to 1.9 eV a molecule (47% to 57% of the mean size). Their spread doesn't show this error, and how it's shared among the steps is unknown.", "A random 162 steps were searched again on PET-MAD alone, about three times as hard and from another seed. In rev-vdW-DF2 its top was over 0.1 eV lower (about 14% of a typical barrier) in 24, and that much higher in 11. Only 10 of the lower ones were converged saddles that lead to the products, and those were at most 0.5 eV lower.", "As a test of the program alone, VASP made r²SCAN+rVV10 single points on the same structures for 1099 steps of smaller fragments without spin. Its barriers differed from our DFT code's by a mean 0.004 eV (0.6% of their mean size), and by at most 0.03."], "outcome": "The top is a saddle that was converged on DFT's forces, with a negative curvature along its mode. DFT relaxations from its two sides gave the structures before and after it. Those could stop at 0.05 eV/Å, so either may be a shelf and no true minimum.", "top_above_the_reactants_eV": {"rev-vdW-DF2": 0.91, "r²SCAN+rVV10": 1.03, "optB88-vdW": 0.9, "RPBE": 0.92, "range": "0.13 eV, 14% of their mean size (0.13 eV without RPBE)"}, "top_above_the_free_molecule_eV": {"rev-vdW-DF2": -1.59, "r²SCAN+rVV10": -1.71, "optB88-vdW": -1.55, "RPBE": -0.64, "range": "1.07 eV, 78% of their mean size (0.16 eV without RPBE)", "signs": "agree"}, "reaction_energy_eV": {"rev-vdW-DF2": 0.69, "r²SCAN+rVV10": 0.83, "optB88-vdW": 0.67, "RPBE": 0.62, "range": "0.21 eV, 30% of their mean size (0.16 eV without RPBE)", "signs": "agree"}, "rates": {"about": "By transition-state theory, at kT/h over the highest in free energy of the top and the two sides, with no tunnelling, diffusion or count of equivalent paths. Where two fragments meet, a constant is per site, and is to be multiplied by both coverages. The adsorbate's atoms vibrate harmonically on a rigid slab, with imaginary modes and those under 50 cm⁻¹ raised to that, which understates the entropy of what is loosely bound.", "°C": [200, 300, 400], "forward": {"rev-vdW-DF2_zero_point_change_to_the_top_eV": -0.05, "rev-vdW-DF2_prefactor_over_the_top_at_300_°C_per_s": "1.1e+13", "log10_rate_constant_per_s": {"rev-vdW-DF2": [3.8, 5.5, 6.6], "r²SCAN+rVV10": [2.5, 4.4, 5.7], "optB88-vdW": [4.0, 5.6, 6.8], "RPBE": [3.7, 5.4, 6.6], "range": [1.5, 1.2, 1.1], "range_without_RPBE": [1.5, 1.2, 1.1]}}, "backward": {"rev-vdW-DF2_zero_point_change_to_the_top_eV": 0.0, "rev-vdW-DF2_prefactor_over_the_top_at_300_°C_per_s": "2.2e+12", "log10_rate_constant_per_s": {"rev-vdW-DF2": [10.0, 10.4, 10.7], "r²SCAN+rVV10": [10.2, 10.6, 10.8], "optB88-vdW": [10.0, 10.4, 10.7], "RPBE": [9.3, 9.8, 10.2], "range": [0.9, 0.8, 0.6], "range_without_RPBE": [0.2, 0.2, 0.1]}}, "from_the_gas": {"about": "Of an ideal gas that is trapped at every collision, and then either leaves or takes this step, on 15 sites a nm².", "collisions_per_site_and_s_at_10_Pa": [8300.0, 7600.0, 7000.0], "log10_chance_per_collision": {"rev-vdW-DF2": [0.0, 0.0, 0.0], "r²SCAN+rVV10": [0.0, 0.0, 0.0], "optB88-vdW": [0.0, 0.0, 0.0], "RPBE": [0.0, -0.2, -0.5], "range": [0.0, 0.2, 0.5], "range_without_RPBE": [0.0, 0.0, 0.0]}}}, "in_rev-vdW-DF2": {"apart": {"AlH2(Cp)*": "Al to 2 Al and 1 Ta; H to 1 Al (×2)", "AlH2*": "Al to 3 Al and 1 Ta; H to 1 Al", "(Cp)*": "C to 1 Al (×2)"}, "along_the_path": {"before": {"eV_against_the_top_on_the_structures_mesh": -0.04, "parting_Al1–C6_Å": 2.22, "bonded": "Al to 3 Al and 1 Ta; C to 1 Al; H to 1 Al"}, "top": {"eV_against_the_top_on_the_structures_mesh": 0.0, "parting_Al1–C6_Å": 2.44, "bonded": "Al to 3 Al and 1 Ta; C to 1 Al (×2); H to 1 Al"}, "after": {"eV_against_the_top_on_the_structures_mesh": -0.15, "parting_Al1–C6_Å": 3.23, "bonded": "Al to 3 Al and 1 Ta; C to 1 Al (×2); H to 1 Al"}}, "at_the_top": {"bonds_to_the_slab_Å": {"Al1–Al(s)": [2.65, 2.87, 3.06], "Al1–Ta(s)": [2.73], "C8–Al(s)": [2.55], "C10–Al(s)": [2.46], "H13–Al(s)": [1.75]}, "own_bonds_Å": {"C2–C4": 1.39, "Al1–C6": 2.44, "C4–C6": 1.45, "C6–C8": 1.44, "C2–C10": 1.43, "C8–C10": 1.42, "Al1–H12": 1.6, "Al1–H13": 1.8}, "bader_charge_e": -0.87, "bader_charges_e": {"Al1": 1.43, "C2": -0.04, "C4": -0.12, "C6": -0.36, "C8": -0.17, "C10": -0.23}, "work_function_eV": {"clean": 4.01, "with_it": 4.1}, "d_band_centre_of_the_bonded_atoms_when_clean_eV": 0.47, "largest_move_of_a_slab_atom_Å": 0.14, "wavenumbers_cm-1": "59i 60 68 94 115 155 202 214 259 437 553 564 578 584 725 737 746 801 820 855 862 966 996 1043 1052 1104 1127 1220 1291 1312 1355 1397 1439 1800 3004 3090 3110 3123 3139", "structure_Å": "Al1 0.00 0.00 1.44; C2 2.30 3.53 2.75; H3 2.27 4.62 2.81; C4 1.20 2.68 2.83; H5 0.17 2.97 3.04; C6 1.66 1.32 2.63; H7 1.24 0.48 3.19; C8 3.09 1.39 2.46; H9 3.76 0.53 2.43; C10 3.47 2.75 2.53; H11 4.49 3.12 2.56; H12 -1.01 0.03 2.68; H13 0.94 -1.50 1.78; Ta(s) -0.38 0.14 -1.26; Al(s) 1.02 -2.06 0.12; Al(s) -1.77 -2.02 -0.04; Al(s) 0.97 2.31 0.03; Al(s) 3.68 2.25 0.13"}}, "notes": ["No barrier was sought between the gas and its adsorbed state."], "run_times": ["a search for a fragment's poses with the learned potential PET-MAD (97 atoms): 903 s on 16 vCPUs (Intel Xeon).", "a search for a step's saddles with the learned potential PET-MAD (97 atoms): 2,148 s on 16 vCPUs (AMD EPYC).", "rev-vdW-DF2 search for a saddle and its ends in our DFT code, with the learned potential PET-MAD choosing the steps, 2 runs (97 atoms): 429 to 2,455 s each on 16 vCPUs (AMD EPYC, Intel Xeon).", "rev-vdW-DF2 relaxation of a slab in our DFT code (84 atoms): 35 s on 16 vCPUs (AMD EPYC).", "rev-vdW-DF2 single point on a slab in our DFT code, with a search for lower electronic states, 3 runs (84 to 97 atoms): 18 to 240 s each on 16 vCPUs (AMD EPYC).", "r²SCAN+rVV10 single point on a slab in our DFT code, with a search for lower electronic states, 2 runs (84 to 97 atoms): 121 to 126 s each on 16 vCPUs (AMD EPYC).", "optB88-vdW single point on a slab in our DFT code, with a search for lower electronic states, 2 runs (84 to 97 atoms): 29 to 80 s each on 16 vCPUs (AMD EPYC, Intel Xeon).", "RPBE single point on a slab in our DFT code, with a search for lower electronic states, 2 runs (84 to 97 atoms): 28 to 47 s each on 16 vCPUs (AMD EPYC, Intel Xeon).", "searches for saddles and their ends with a learned potential, and not DFT (97 atoms): 58 s on one shared H100.", "rev-vdW-DF2 force constants of an adsorbate by finite differences in our DFT code, 3 runs (97 atoms): 305 to 551 s each on 16 vCPUs (AMD EPYC, Intel Xeon)."]}